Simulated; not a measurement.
{"formula": "Ca5Sb2As", "space_group": "Pnma", "property": "Mössbauer parameters", "of": {"nucleus": "121Sb"}, "method": {"name": "r²SCAN+rVV10", "program": "dft", "known_error": "In our tests its isomer shifts missed 16 measured ones by 0.5 mm/s on average, and its quadrupole couplings missed 83 measured ones of various elements, three of them Sb's, by 10% in the median."}, "notes": ["The parameters are for atoms at rest. Velocities are for the γ ray of 37.13 keV. The coupling is eQVzz, for the ground level's tabulated quadrupole moment Q of −543 mb (Stone, IAEA, INDC(NDS)-0833, 2021).", "The hyperfine field rests on the calculated magnetic order, leaves out its orbital and dipolar parts, and isn't given as a value. At Sb in Pd₂MnSb it was 15% too large (Phys. Rev. C 13, OSTI 7362589).", "The isomer shift is against InSb, from the density at the nucleus by a straight line that is fitted to the measured shifts of 16 sites. In our tests that line put InSb itself at +0.47 mm/s, and not at zero. How well it ranks similar crystals hasn't been tested.", "Spin–orbit coupling is left out, which can move the gradients at and beside Sb. In our tests it moved some heavy elements' by next to nothing, and Bi's in Bi₂Se₃ by over half.", "The gradients are those of the magnetic state, whose order, uneven filling of the orbitals or slight distortion can give a site a gradient or an asymmetry that the structure's symmetry forbids.", "The remaining notes are on the crystal's structure and ground state.", "r²SCAN+rVV10 can choose the wrong magnetic order, or give one to a crystal that really has none."], "caution": "The crystal's structure or ground state is in some doubt; see the notes after the results.", "structure": {"cell": {"a": 12.34, "b": 9.287, "c": 8.107}, "sites": [["Ca", "4c", 0.0034, 0.25, 0.0426], ["Ca", "4c", 0.2176, 0.25, 0.3316], ["Ca", "4c", 0.2945, 0.25, 0.8605], ["Ca", "8d", 0.0721, 0.0389, 0.6872], ["Sb", "8d", 0.1712, 0.5118, 0.0678], ["As", "4c", 0.4846, 0.25, 0.0748]], "relaxed_in": "r²SCAN+rVV10", "starting_structure": "a guess, made by putting other elements into another crystal's structure, and relaxing or resizing it with learned potentials"}, "values": {"sites": {"Sb": {"isomer_shift_mm_per_s": 1.57, "quadrupole_coupling_mm_per_s": -1.52, "Vzz_1e21_V_per_m2": 3.47, "asymmetry": 0.67, "Vzz_axis": "at 87° to its shortest bond (to Ca)", "contact_hyperfine_field_T": null}}}, "ground_state": {"method": "r²SCAN+rVV10", "program": "dft", "energy_above_hull_meV_per_atom": 0, "magnetic_order": "ferromagnetic", "kind_of_order_is_decided_in_this_method": false}, "notes_on_the_results": {"notes": ["At Sb the calculation gives a contact hyperfine field of +4.3 T, counted as positive along the crystal's net spin moment.", "By Löwdin's projections, Sb's valence shell holds 1.57 s and 4.26 p electrons, of which the p orbital along the axis of Vzz holds 1.41 electrons, and the two across it 1.42 each on average. These counts move charge from anions to cations, so they compare only between sites with like neighbours, and to about 0.03 electron. In our tests an imbalance of under 0.2 electron followed the gradient poorly. In a few test crystals an s electron was worth about −19 mm/s of shift, and a p electron +1.", "The remaining notes are on the crystal's structure and ground state.", "The magnetic order is undecided, since a rougher run with opposed spins, which are slight within the atomic spheres, ended near or below parallel spins and wasn't followed up.", "Where a spin is spread over several atoms, as here, the gap in r²SCAN+rVV10 was typically about half of HSE06's in our tests."]}, "run_times": {"this_property": ["r²SCAN+rVV10 single point with electric field gradients (32 atoms, 54 k-points, spin-polarised): 69 s on 16 vCPUs (AMD EPYC).", "r²SCAN+rVV10 single point (32 atoms, 54 k-points, spin-polarised): 2.7 min on 16 vCPUs (Intel Xeon).", "Together these used 62 vCPU-minutes."]}}